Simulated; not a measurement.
{"formula": "GaRhMoO6", "space_group": "P4_2nm", "property": "effective masses", "method": {"name": "r²SCAN without spin–orbit coupling or phonons, as the bare bands' conductivity masses, averaged over each edge's carriers at 300 K", "program": "The DFT code and BoltzTraP2 26.3.1"}, "notes": ["A carrier's mass is the harmonic mean over directions.", "The distance to the next band is the least at one k-point, among the states within 0.1 eV of the edge.", "Values are capped at 50 mₑ. A heavier mass is only rough, and the interpolation's noise can make it far too light."], "caution": "Some of these results are doubtful; see the notes after them.", "structure": {"cell": {"a": 4.612, "c": 8.906}, "sites": [["Ga", "2a", 0, 0, 0], ["Rh", "2a", 0, 0, 0.3326], ["Mo", "2a", 0, 0, 0.6619], ["O", "4c", 0.1915, 0.1915, 0.8259], ["O", "4c", 0.1996, 0.1996, 0.1626], ["O", "4c", 0.2024, 0.2024, 0.5092]], "relaxed_in": "r²SCAN", "starting_structure": "a calculated one from the Alexandria database"}, "values": {"electron_mass_mₑ": 1.4, "electron_masses_by_direction_mₑ": {"in the ab plane": 1.3, "along c": 1.4}, "electron_density_of_states_mass_mₑ": 1.6, "effective_density_of_conduction_states_at_300_K_per_cm3": 5.3e+19, "conduction_bottom_at": "A", "distance_to_the_next_conduction_band_eV": 0.37, "hole_mass_mₑ": 3.5, "hole_masses_by_direction_mₑ": {"in the ab plane": 2.4, "along c": "over 50"}, "hole_density_of_states_mass_mₑ": 13, "effective_density_of_valence_states_at_300_K_per_cm3": 1.2e+21, "valence_top_at": "A", "distance_to_the_next_valence_band_eV": 0.0}, "ground_state": {"method": "r²SCAN", "program": "dft", "energy_above_hull_meV_per_atom": 43, "magnetic_order": "none"}, "notes_on_the_results": {"notes": ["Holes, whose edge lies at A: 2.36 mₑ in the ab plane and 52 along c, with a harmonic mean of 3.46. Their density-of-states mass, with all bands and valleys, is 13.0 mₑ. At the edge's own wavevector, the next band lies 0.05 eV lower. Among the states within 0.1 eV of the edge, that vertical distance falls to zero.", "The gap of these bands, 0.41 eV, is well under HSE06's with spin–orbit coupling, 1.48, but HSE06 can overstate the gaps of such compounds, so either may be the nearer.", "The remaining notes are on the crystal's structure and ground state.", "In r²SCAN, a gap as narrow as this crystal's is often half the real one, or less."], "on_the_method": {"known_error": "We have no test on bands as narrow as its holes', whose masses depend strongly on the functional, and whose real carriers often hop as small polarons."}}, "run_times": {"this_property": ["r²SCAN single point with band energies, 3 runs (18 atoms, 128 k-points): from 17 s (bands at 1 k-point) to 25 s (bands at 40 k-points) on 4 vCPUs (AMD EPYC), summing to 63 s.", "r²SCAN single point with band energies, 4 runs (18 atoms, 128 k-points): from 22 s (bands at 246 k-points) to 30 s (bands at 320 k-points) on 16 vCPUs (AMD EPYC), summing to 1.8 min.", "BoltzTraP2, band interpolation and Boltzmann transport (18 atoms, 5 bands, 493 irreducible k-points): 14 s on 4 vCPUs (AMD EPYC).", "Together these used 33 vCPU-minutes."]}}